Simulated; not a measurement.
{"series": "added HX (4.7 per nm², or 3/4 for each (1×1) cell of the unreconstructed face), on Ge(100)-(2×1), with one H on each dimer atom", "what_changes": "the halogen X", "about": "These values are gathered from the members' own records, and the series may have further members that aren't given here. A pair of members is compared in the methods that have both. The methods disagree on it if two put it in opposite orders, each by more than any stated margin, and it's otherwise too close to tell if one is within that margin. Signs are counted likewise. A percentage is null where the mean size is within the margin. Agreement between methods doesn't show that they're right.", "quantities": [{"quantity": "the mean energy of HX(g) → HX(surface, split or whole), in eV", "methods_and_checks": ["r²SCAN+rVV10, on the lowest structures that a search on learned potentials and DFT's relaxations found. A mean or a change counts from the starting surface. RPBE, rev-vdW-DF2 and HSE06 are single points on the r²SCAN+rVV10 structures and lattice, and of those only rev-vdW-DF2 has dispersion. The cell keeps the untreated lattice, so a modified layer can be strained. Energies have no zero-point, thermal or spin–orbit terms, and none is a barrier. Against measurements, r²SCAN+rVV10 overbound atoms on metals by a mean 12% of their bonds (28% for halogens), where RPBE erred by 5%, and its shifts of levels were off by 38%. Both missed our marks. No binding energy was checked on a semiconductor."], "members": [{"member": "F", "note": "Back bonds broken in the cell: 2. Added atoms that lie beneath a neighbour, other than H on N, O or a halogen: 0. Still whole: 4 of the 6 HF.", "r²SCAN+rVV10": -0.5, "RPBE": -0.19, "rev-vdW-DF2": -0.43, "HSE06": -0.32}, {"member": "Cl", "note": "Back bonds broken in the cell: 7. Added atoms that lie beneath a neighbour: 0. Atoms other than H, N, O, S and halogens that lie over 1.2 Å from the starting places that they best match: 3 Ge (up to 3.6 Å; 2 lifted by over 1.5 Å, and at most 2.2). Still whole: 0 of the 6 HCl. New bonds among the surface's own atoms: 1 Ge–Ge.", "r²SCAN+rVV10": -0.5, "RPBE": -0.13, "rev-vdW-DF2": -0.42, "HSE06": -0.28}], "agreement": {"margin": 0.03, "all methods": {"on_each_member's_sign": {"agree": 2, "disagree": 0}, "on_each_pair's_order": {"agree": 0, "disagree": 0, "too_close_to_tell": 1}}, "RPBE against r²SCAN+rVV10": {"on_each_member's_sign": {"agree": 2, "disagree": 0}, "on_each_pair's_order": {"agree": 0, "disagree": 0, "too_close_to_tell": 1}, "mean_difference": 0.34, "mean_absolute_difference_as_percent_of_the_mean_size": 68.0, "mean_absolute_difference_in_changes_between_members_as_percent_of_their_mean_size": null}, "rev-vdW-DF2 against r²SCAN+rVV10": {"on_each_member's_sign": {"agree": 2, "disagree": 0}, "on_each_pair's_order": {"agree": 0, "disagree": 0, "too_close_to_tell": 1}, "mean_difference": 0.075, "mean_absolute_difference_as_percent_of_the_mean_size": 15.0, "mean_absolute_difference_in_changes_between_members_as_percent_of_their_mean_size": null}, "HSE06 against r²SCAN+rVV10": {"on_each_member's_sign": {"agree": 2, "disagree": 0}, "on_each_pair's_order": {"agree": 0, "disagree": 0, "too_close_to_tell": 1}, "mean_difference": 0.2, "mean_absolute_difference_as_percent_of_the_mean_size": 40.0, "mean_absolute_difference_in_changes_between_members_as_percent_of_their_mean_size": null}}}, {"quantity": "the rise of the vacuum level over the slab's inside, in eV", "methods_and_checks": ["r²SCAN+rVV10, on the lowest structures that a search on learned potentials and DFT's relaxations found. A mean or a change counts from the starting surface. RPBE, rev-vdW-DF2 and HSE06 are single points on the r²SCAN+rVV10 structures and lattice, and of those only rev-vdW-DF2 has dispersion. The cell keeps the untreated lattice, so a modified layer can be strained. Energies have no zero-point, thermal or spin–orbit terms, and none is a barrier. Against measurements, r²SCAN+rVV10 overbound atoms on metals by a mean 12% of their bonds (28% for halogens), where RPBE erred by 5%, and its shifts of levels were off by 38%. Both missed our marks. No binding energy was checked on a semiconductor. A rebuilt layer's shift of levels depends on the structure that its search ended in, which all the methods share. In 76 such layers a second search moved it by a mean 22% (0.24 eV) in r²SCAN+rVV10, and by up to 2 eV, with a change of sign. It moved 78 plain overlayers' shifts by a mean 4%, and seven of those by 0.05 to 0.5 eV."], "members": [{"member": "F", "r²SCAN+rVV10": 0.7, "RPBE": 0.65, "rev-vdW-DF2": 0.66, "HSE06": 0.72}, {"member": "Cl", "r²SCAN+rVV10": 1.04, "RPBE": 1.02, "rev-vdW-DF2": 1.02, "HSE06": 1.07}], "agreement": {"margin": 0.03, "all methods": {"on_each_member's_sign": {"agree": 2, "disagree": 0}, "on_each_pair's_order": {"agree": 1, "disagree": 0}}, "RPBE against r²SCAN+rVV10": {"on_each_member's_sign": {"agree": 2, "disagree": 0}, "on_each_pair's_order": {"agree": 1, "disagree": 0}, "mean_difference": -0.035, "mean_absolute_difference_as_percent_of_the_mean_size": 4.0, "mean_absolute_difference_in_changes_between_members_as_percent_of_their_mean_size": 8.8}, "rev-vdW-DF2 against r²SCAN+rVV10": {"on_each_member's_sign": {"agree": 2, "disagree": 0}, "on_each_pair's_order": {"agree": 1, "disagree": 0}, "mean_difference": -0.03, "mean_absolute_difference_as_percent_of_the_mean_size": 3.4, "mean_absolute_difference_in_changes_between_members_as_percent_of_their_mean_size": 5.9}, "HSE06 against r²SCAN+rVV10": {"on_each_member's_sign": {"agree": 2, "disagree": 0}, "on_each_pair's_order": {"agree": 1, "disagree": 0}, "mean_difference": 0.025, "mean_absolute_difference_as_percent_of_the_mean_size": 2.9, "mean_absolute_difference_in_changes_between_members_as_percent_of_their_mean_size": 2.9}}}]}